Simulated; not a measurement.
{"formula": "Sb8Se3S9", "space_group": "P-1", "property": "surface energy and band edges", "of": {"face": "(0 1 -1)", "termination": "2 S, with Se at 0.18 Å beneath it as cut"}, "method": {"name": "r²SCAN+rVV10 on a slab, with HSE06 for the band edges that are marked so", "program": "dft", "known_error": "In our tests on ten faces, ionisation energies were on average 0.4 eV off in HSE06 and 0.8 in r²SCAN, and up to 1.1 and 1.7 too low (MgO), and seven faces' affinities 0.3 and 0.4 eV off on average, and up to 0.9 and 1.2; the surface energy is untested."}, "notes": ["The band edges are the crystal's own, and leave out the face's states in the gap.", "Layers, chains or molecules can stay where the learned potential left them, with forces under the limit, so the outer atoms' moves are unsure.", "The cut breaks 6.4 Sb–S (2.54 to 2.56 Å) bonds per nm², besides 3.2 Sb–S (3.09 to 3.23 Å) contacts, for the two new faces together.", "The slab is bare and stoichiometric. A learned potential (PET-OMat) chose its cut and starting positions, from which r²SCAN+rVV10 relaxed it, with its middle held. A reconstruction may have been missed.", "The values leave out spin–orbit coupling.", "The remaining notes are on the crystal's structure and ground state.", "The gap in r²SCAN+rVV10 is typically 20 to 30% too narrow, by our tests."], "caution": "Some of these results are doubtful; see the notes after them.", "values": {"surface_energy_J_per_m2": 0.29, "ionisation_energy_eV": 6.0, "electron_affinity_eV": 4.68, "ionisation_energy_hse06_eV": 6.23, "electron_affinity_hse06_eV": 4.55, "gap_at_face_eV": 1.19, "filled_surface_states_above_valence_top_eV": 0.12, "tensile_surface_stress_averaged_over_directions_N_per_m": 0.2, "outer_atoms_move_out_from_slab_middle_A": {"S": {"least": 0.93, "greatest": 1.06}}}, "structure": {"cell": {"a": 7.746, "b": 11.295, "c": 12.222, "alpha": 90.31, "beta": 108.35, "gamma": 90}, "sites": [["Sb", "2i", 0.0511, 0.4671, 0.3536], ["Sb", "2i", 0.113, 0.3342, 0.9701], ["Sb", "2i", 0.1396, 0.8228, 0.5312], ["Sb", "2i", 0.2049, 0.96, 0.1508], ["Sb", "2i", 0.3083, 0.0334, 0.8532], ["Sb", "2i", 0.3606, 0.168, 0.473], ["Sb", "2i", 0.3928, 0.6721, 0.0293], ["Sb", "2i", 0.4448, 0.5336, 0.6462], ["Se", "2i", 0.0186, 0.1958, 0.7832], ["Se", "2i", 0.0961, 0.8691, 0.944], ["Se", "2i", 0.2711, 0.3048, 0.2863], ["S", "2i", 0.0633, 0.0613, 0.3783], ["S", "2i", 0.1461, 0.3757, 0.5458], ["S", "2i", 0.187, 0.5591, 0.1204], ["S", "2i", 0.2284, 0.6893, 0.7044], ["S", "2i", 0.3143, 0.4431, 0.8739], ["S", "2i", 0.3492, 0.6203, 0.4515], ["S", "2i", 0.3983, 0.1231, 0.0468], ["S", "2i", 0.4345, 0.9414, 0.6212], ["S", "2i", 0.4776, 0.8063, 0.2051]], "relaxed_in": "r²SCAN+rVV10", "starting_structure": "an ordered model of a disordered alloy, made by putting other elements into a structure from the Materials Project or the Crystallography Open Database and relaxing it with the learned potential PET-OMat", "slab": {"atoms": 120, "thickness_A": 24.3, "surface_cell": {"a": 7.75, "b": 16.6, "gamma": 76.6}}}, "ground_state": {"method": "r²SCAN+rVV10", "program": "dft", "energy_above_hull_meV_per_atom": 4, "magnetic_order": "none"}, "notes_on_the_results": {"notes": ["Relaxing forms new Sb–S bonds of 2.51 Å in place of severed ones.", "It moves S atoms by up to 3.3 Å, so the values are of a face that has rearranged, and may no longer end as it was cut.", "Another cut of this face gives 0.29 J/m²."]}, "run_times": {"this_property": ["The learned potential PET-OMat, first guess at the structure, which DFT may not use (40 atoms): 8 s on 4 vCPUs (AMD EPYC).", "The learned potential PET-OMat, screening and relaxations of candidate slabs, 4 runs: from 2.1 min (at most 128 atoms, 1 face) to 7.7 min (at most 128 atoms, 15 faces) on 16 vCPUs (Intel Xeon), summing to 16 min.", "r²SCAN+rVV10 single point, 16 runs: from 14 s (40 atoms, 18 k-points) to 98 s (120 atoms, 6 k-points, cell with vacuum) on 16 vCPUs (AMD EPYC), summing to 12 min.", "r²SCAN+rVV10 relaxation in a fixed cell, 8 runs (cell with vacuum): from 43 s (40 atoms, 6 k-points, 6 steps) to 1.9 min (80 atoms, 6 k-points, 7 steps) on 16 vCPUs (AMD EPYC), summing to 11 min.", "r²SCAN+rVV10 single point with band energies, 6 runs: from 14 s (40 atoms, 12 k-points, bands at 1 k-point) to 4.1 min (120 atoms, 6 k-points, bands at 17 k-points, cell with vacuum) on 16 vCPUs (AMD EPYC), summing to 14 min.", "HSE06 single point with band energies (40 atoms, 6 k-points, bands at 5 k-points): 65 s on 32 vCPUs (AMD EPYC).", "HSE06 single point (40 atoms, 4 k-points, cell with vacuum): 17 min on 16 vCPUs (AMD EPYC).", "HSE06 single point, 3 runs (80 atoms, 2 k-points, cell with vacuum): 21 to 44 min each on 32 vCPUs, summing to 87 min.", "Together these used 66 vCPU-hours.", "These runs were for 4 cuts of its faces together."]}}